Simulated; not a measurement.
{"formula": "Ca15NiIr4O24", "space_group": "P2", "property": "band gap", "method": {"name": "HSE06, without phonons or spin–orbit coupling", "program": "The DFT code (and the DFT code for the ground state's spin–orbit coupling)", "known_error": "In our tests on 44 magnetic insulators of 3d metals, HSE06 missed the measured gap, mostly an edge of absorption, by 0.7 eV on average, and was usually too wide."}, "notes": ["Whether the gap is direct is left open, since the calculated cell is nearly 2 copies of a smaller one, whose bands it folds together.", "HSE06 with spin–orbit coupling isn't set up here for magnets.", "Spin–orbit coupling, which is left out, may change this gap.", "An atomic sphere holds only a third to three quarters of a 4d or 5d ion's spin.", "The remaining notes are on the crystal's structure and ground state.", "The ground state's two gaps alone don't show whether spin–orbit coupling has inverted the bands.", "The magnetic orders were compared without spin–orbit coupling, which is strong on Ir, and can change which is lowest.", "r²SCAN+U can choose the wrong magnetic order, or give one to a crystal that really has none."], "caution": "Some of these results are doubtful; see the notes after them.", "structure": {"cell": {"a": 6.566, "b": 9.219, "c": 9.131, "beta": 91.58}, "sites": [["Ca", "1a", 0, 0, 0], ["Ca", "1a", 0, 0.3639, 0], ["Ca", "1b", 0, 0.5007, 0.5], ["Ca", "1b", 0, 0.8697, 0.5], ["Ca", "1c", 0.5, 0.1404, 0], ["Ca", "1c", 0.5, 0.5065, 0], ["Ca", "1d", 0.5, 0.6491, 0.5], ["Ca", "2e", 0.1367, 0.6835, 0.1814], ["Ca", "2e", 0.1442, 0.1811, 0.6783], ["Ca", "2e", 0.3618, 0.8247, 0.8124], ["Ca", "2e", 0.3661, 0.3218, 0.3223], ["Ni", "1d", 0.5, 0.0065, 0.5], ["Ir", "2e", 0.25, 0.5035, 0.7498], ["Ir", "2e", 0.2516, 0.0048, 0.2524], ["O", "2e", 0.0478, 0.9396, 0.76], ["O", "2e", 0.0465, 0.4349, 0.2587], ["O", "2e", 0.1749, 0.6787, 0.6301], ["O", "2e", 0.1845, 0.1778, 0.1272], ["O", "2e", 0.1918, 0.6128, 0.9346], ["O", "2e", 0.2072, 0.1145, 0.4372], ["O", "2e", 0.3069, 0.3942, 0.5656], ["O", "2e", 0.3083, 0.8915, 0.0684], ["O", "2e", 0.3262, 0.3255, 0.8683], ["O", "2e", 0.3266, 0.8405, 0.3832], ["O", "2e", 0.4519, 0.0629, 0.7208], ["O", "2e", 0.4534, 0.5754, 0.2421]], "relaxed_in": "r²SCAN+U (U = 2.4 eV on Ni)", "starting_structure": "a calculated one from the Materials Project"}, "values": {"band_gap_eV": 1.27, "gap_type": null, "least_direct_gap_eV": null, "band_gap_with_spin_orbit_eV": null, "sizes_of_the_largest_moments_within_atomic_spheres_μB": {"Ni": 1.69, "Ir": 0.5}}, "ground_state": {"method": "r²SCAN+U", "program": "The DFT code, and the DFT code for spin–orbit coupling, in r²SCAN's locally collinear form", "energy_above_hull_meV_per_atom": 41, "band_gap_eV": 0.0, "band_gap_with_spin_orbit_eV": 0.33, "magnetic_order": "ferrimagnetic", "kind_of_order_is_decided_in_this_method": false}, "notes_on_the_results": {"notes": ["HSE06 can hold up moments and open a false gap in a compound of a 4d or 5d metal that is really a metal, as many ruthenates and molybdates are.", "The structure was relaxed as a metal's, since r²SCAN+U leaves it no gap.", "The remaining notes are on the crystal's structure and ground state.", "The magnetic order is undecided, since the lowest states are too close to rank with confidence.", "The crystal comes out as a metal with its U, which suits insulators: a U favours moments, and an order of charges or orbitals that would open a gap can be missed.", "That build's U acts on slightly different orbitals, and its runs started from the ground state's moments, but not from its filling of the orbitals. The run with the coupling has a gap of 0.33 eV, and the ground state has none without it, where one under 0.05 eV counts as none. With the coupling, single spins ended up to 67° from their starting order and axis, so its changes include that. The spins' common axis was held where it started, and another may be lower in energy. Of the run without the coupling, the DFT code warned, as it usually does for a metal with a U, that a state with another order of spins, orbitals or charges may be lower and have a gap.", "With spin–orbit coupling, Ir's spin density can point many ways within each atom, and r²SCAN has no unique form for that. The run with it takes the locally collinear form, which follows the spin's direction at each point. The gap and Ir's spin can depend strongly on that choice, and on the code. The projected form, which is the DFT code's default and takes only the spin along one axis, tends to give narrower gaps, and the multicollinear form wider ones. None is known to be the most accurate."]}, "run_times": {"this_property": ["HSE06 single point with band energies, 2 runs (44 atoms, 36 k-points, spin-polarised): 4.5 min (bands at 11 k-points) and 4.5 min (bands at 7 k-points) on 32 vCPUs (AMD EPYC)."]}}